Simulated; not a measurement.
{"formula": "YSc2P3", "space_group": "P-3m1", "property": "relaxed structure and formation energy", "method": {"name": "r²SCAN", "program": "dft", "known_error": "On compounds other than oxides and halides in our tests, it missed measured formation enthalpies by 0.06 eV per atom and volumes by 1.6% on average. Its competing phases and elements may have used any of our builds. Put on one zero, their energies agreed within 0.13 meV per atom in nine of ten, but about one magnetic run in fifty ended in another state."}, "notes": ["A learned potential took the relaxation's first steps, and DFT finished it. No distortion of lower symmetry was looked for, except any that an order of spins or orbitals brings, so the crystal may be unstable against one.", "The hull is built from a list of measured and predicted phases of these elements, in the same method. Most of those were relaxed by a learned potential and then loosely by DFT, which in a few left the potential's cell as it was.", "In our tests the cohesive energies of 22 transition metals missed by 0.4 eV per atom on average, and a compound carries its elements' errors in proportion.", "The states at the Fermi level are averaged over about 0.1 eV.", "A label such as P1 counts that element's sites, in the structure's order.", "Our list of phases has no other structure of this formula, so none was compared."], "values": {"formation_energy_eV_per_atom": -1.733, "energy_above_hull_meV_per_atom": 19, "cohesive_energy_eV_per_atom": 5.46, "band_gap_eV": 0.0, "states_at_fermi_level_per_eV_per_atom": 0.1, "unenhanced_sommerfeld_coefficient_mJ_per_K2_per_mol_of_atoms": 0.23, "density_g_per_cm3": 3.73, "volume_Å3_per_atom": 20.15, "magnetic_order": "none", "dimensions_of_bonding": 3, "is_polar": false, "nearest_neighbours_Å": {"Sc–P": 2.68, "Y–P": 2.8}, "neighbours": {"Y": "6 P at 2.80 Å [YP₆ octahedron]", "Sc": "6 P (3 at 2.68 and 3 at 2.69 Å) [ScP₆ octahedron]", "P1": "6 Sc at 2.69 Å", "P2": "3 Sc at 2.68 Å and 3 Y at 2.80 Å"}, "shortest_distances_of_other_pairs_Å": {"Sc–Sc": 3.75, "Y–Y": 3.85, "Y–Sc": 3.89}, "lowest_mixture_of_other_formulas": [{"formula": "ScP", "space_group": "Fm-3m", "share_of_atoms": 0.667, "formation_energy_eV_per_atom": -1.693, "structure_is_from": "the Materials Project"}, {"formula": "YP", "space_group": "Fm-3m", "share_of_atoms": 0.333, "formation_energy_eV_per_atom": -1.872, "structure_is_from": "the Materials Project"}], "energy_above_that_mixture_meV_per_atom": 19}, "structure": {"cell": {"a": 3.851, "c": 9.416}, "sites": [["Y", "1a", 0, 0, 0], ["Sc", "2d", "1/3", "2/3", 0.3396], ["P", "1b", 0, 0, 0.5], ["P", "2d", "1/3", "2/3", 0.8198]], "relaxed_in": "r²SCAN", "before_relaxation": {"source": "a calculated one from the Open Quantum Materials Database", "space_group": "P-3m1", "cell": {"a": 3.845, "c": 9.382}, "sites": [["Y", "1a", 0, 0, 0], ["Sc", "2d", "1/3", "2/3", 0.3398], ["P", "1b", 0, 0, 0.5], ["P", "2d", "1/3", "2/3", 0.819]]}}, "notes_on_the_results": {"notes": ["Through its 6 P, Y shares edges with 6 Y and 6 Sc, and corners with 6 Sc. Through its 6 P, Sc shares edges with 3 Y and 9 Sc, and corners with 3 Y and 3 Sc (Sc–P–Sc 180°).", "The formation energy is relative to hcp Y (ferromagnetic in r²SCAN, unlike the real metal; the moments lower that metal by about 40 meV per Y atom), hcp Sc (ferromagnetic in r²SCAN, unlike the real metal; the moments lower that metal by about 40 meV per Sc atom) and black P (measured enthalpies usually start from red P or else from white P, which lies higher).", "No lower state came from starting with parallel spins.", "Its electrons could fill whole bands, but these overlap the next by at least 0.97 eV."]}, "run_times": {"relaxation_and_ground_state": ["The learned potential PET-MAD, first guess at the structure, which DFT may not use (6 atoms): 17 s on 4 vCPUs (AMD EPYC).", "r²SCAN single point, 5 runs (6 atoms): from 6 s (243 k-points, light settings) to 9 s (243 k-points, spin-polarised, light settings) on 4 vCPUs (AMD EPYC), summing to 38 s.", "r²SCAN relaxation (6 atoms, 400 k-points, 4 steps): 9 s on 4 vCPUs (AMD EPYC).", "r²SCAN single point with band energies (6 atoms, 450 k-points, bands at 235 k-points): 14 s on 4 vCPUs (AMD EPYC).", "Together these used 5.2 vCPU-minutes."]}}